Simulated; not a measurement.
{"formula": "La2Ni3CuP4", "space_group": "P-4m2", "property": "optical response and colour of a metal", "method": {"name": "r²SCAN", "program": "dft", "known_error": "In our tests on 21 metals, its reflectance near 633 nm missed the measured one by 4 percentage points in the median, but by 19 to 28 in copper, TiN and AuAl₂, and in an earlier test by 38 in VN."}, "notes": ["The spectrum is that of independent particles, without local fields or spin–orbit coupling. The free electrons' damping isn't calculated, but taken as 0.1 eV. The transitions between bands are smeared by 0.1 eV, and their lifetimes, which would smooth peaks and dips, are left out.", "A reflectance is a flat surface's at normal incidence, and the colour is that of its mirror reflection in daylight. They and ε are means over polarisations. The film is free-standing and has that mean ε, and the sunlight is AM1.5G. The sphere is far smaller than the wavelength, and a value for a range is a mean over photon energy.", "r²SCAN misplaces the f levels of La, so the transitions from or to them are unreliable.", "The lowest plasmon is taken as the first energy at which ε₁ rises through zero with an ε₂ under 2, or under 5 if that zero is sharp. The strongest peak of energy loss can lie far higher. Over 8 eV ε₁ often grazes zero, so the plasmon can be many eV wide, and another zero could have counted. Its energy hasn't been tested against measurement."], "values": {"unscreened_plasma_energy_of_free_electrons_eV": 3.3, "least_unscreened_plasma_energy_over_polarisations_eV": 2.61, "polarisation_of_plasmon_and_onset": "across c", "lowest_plasmon_eV": 16.38, "interband_onset_eV": null, "reflectance_percent": {"450 nm": 45, "550 nm": 44, "633 nm": 45, "650 nm": 46}, "permittivity_at_633_nm": {"ε1": 4.7, "ε2": 15}, "interband_ε2": {"0.5 eV": 51, "0.75 eV": 45, "1 eV": 27, "1.25 eV": 16, "1.5 eV": 11, "2 eV": 15, "3 eV": 13, "5 eV": 10}, "colour_CIELAB": {"L*": 72, "a*": 0, "b*": -1, "C*": 1}, "sunlight_absorbed_by_an_opaque_piece_percent": 49, "daylight_through_a_10_nm_film_percent": 30, "width_of_hyperbolic_range_eV": 0.0, "absorption_of_a_small_sphere_in_water_um2_per_um3": {"400 to 700 nm": 14, "700 to 1350 nm": 7.6}, "mean_interband_ε2_from_800_to_2500_nm": 29}, "structure": {"cell": {"a": 4.12, "c": 9.239}, "sites": [["La", "2g", 0, 0.5, 0.2525], ["Ni", "1a", 0, 0, 0], ["Ni", "2g", 0, 0.5, 0.6075], ["Cu", "1b", 0.5, 0.5, 0], ["P", "1c", 0.5, 0.5, 0.5], ["P", "1d", 0, 0, 0.5], ["P", "2g", 0, 0.5, 0.8677]], "relaxed_in": "r²SCAN", "starting_structure": "a calculated one from the Alexandria database"}, "ground_state": {"method": "r²SCAN", "program": "dft", "energy_above_hull_meV_per_atom": 0, "magnetic_order": "none"}, "notes_on_the_results": {"notes": ["The free electrons' plasma energy is 3.30 eV (3.6 across c and 2.6 along c). The plasmon is given for light polarised across c, where the crystal conducts best. That polarisation's ε₁ first rises through zero at 1.47 eV, but with an ε₂ of 12 that is too damped to count as a plasmon. The lowest zero that is sharp, or has little loss, is the plasmon at 16.38 eV.", "Up to 8 eV, the mean ε₂ of the transitions between bands has local peaks of 16 at 1.9 eV and 9.4 at 6.6 eV. For light polarised across c, the ε₂ of the transitions between bands is already over 1 at 0.3 eV, the lowest energy that is looked at, so no onset is given. A clear window, in which it stays under 1 just above the plasmon, is looked for only where the plasmon lies under 5 eV.", "At 633 nm, depending on the polarisation, it reflects 47% across c and 41% along c, a contrast of 6 points.", "Between 0.5 and 5 eV, a small sphere of it in water absorbs with its most prominent peak at 1.45 eV, where its cross-section for each volume is 11 μm² per μm³ and ε is −0.68 + 12i for the polarisation that absorbs most. By 5 eV that cross-section has risen further, to 46. The sphere's plasmon needs ε₁ near −3.5 and a small ε₂.", "From 5.01 eV to 5.95 eV, ε₁ is negative for one polarisation and positive for another, and that is the widest of several such stretches. But to count as hyperbolic it has to be larger in size than ε₂ in both, and no such range is 0.05 eV wide. Within that stretch it comes nearest at 5.23 eV, where ε is −0.99 + 10i across c and 0.80 + 8.4i along c."]}, "run_times": {"this_property": ["r²SCAN single point with independent-particle optics (10 atoms, 384 k-points, 192-point k-mesh for the optics, 145 bands, k·p interpolation between the k-points): 1.8 min on 4 vCPUs (AMD EPYC)."]}}